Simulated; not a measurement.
{"formula": "BaBiSe3", "space_group": "P2_12_12_1", "property": "Bader charges", "method": {"name": "r²SCAN+rVV10, with Bader's analysis of the density", "program": "our DFT code", "known_error": "In our tests on over 100 crystals, our DFT code's and VASP's mean charges of an element differed by 0.01 e in the median, and by about 0.3 e at most, in perchlorates, where our DFT code's match a calculation with all the electrons."}, "notes": ["Sites are numbered by element in the order of the structure's list, and are given only where an element's atoms differ by 0.05 e or more.", "A Bader charge is not an oxidation state: in a salt it's usually smaller, and in an alloy it also counts how the atoms share the space.", "Our own script averages the atoms' charges, and gives any maximum of the density on a bond between two like atoms of a non-metal or metalloid to those atoms.", "The values leave out spin–orbit coupling.", "The remaining notes are on the crystal's structure and ground state.", "Without spin–orbit coupling, the gap in r²SCAN+rVV10 of a compound of Pb, Bi or Po can be far wider than the real one, as it is in PbTe and Bi₂Te₃.", "With spin–orbit coupling a gap in r²SCAN+rVV10 is usually too narrow, so it needn't be nearer the real one than the gap without."], "caution": "The crystal's structure or ground state is in some doubt; see the notes after the results.", "values": {"mean_charges_e": {"Ba": 1.45, "Bi": 1.1, "Se": -0.85}, "charges_of_unlike_sites_e": {"Se1": -0.5, "Se2": -0.66, "Se3": -0.88, "Se4": -0.87, "Se5": -1.09, "Se6": -1.09}, "mean_basin_volumes_Å3": {"Ba": 26.4, "Bi": 25.4, "Se": 33.2}}, "structure": {"cell": {"a": 4.407, "b": 16.192, "c": 16.977}, "sites": [["Ba", "4a", 0.2421, 0.0368, 0.3316], ["Ba", "4a", 0.2152, 0.8927, 0.0913], ["Bi", "4a", 0.2408, 0.7173, 0.7044], ["Bi", "4a", 0.249, 0.6286, 0.4692], ["Se", "4a", 0.1553, 0.7652, 0.9338], ["Se", "4a", 0.1631, 0.2923, 0.6851], ["Se", "4a", 0.2018, 0.1775, 0.9047], ["Se", "4a", 0.223, 0.0997, 0.134], ["Se", "4a", 0.2338, 0.5266, 0.0274], ["Se", "4a", 0.232, 0.5657, 0.7717]], "relaxed_in": "r²SCAN+rVV10", "starting_structure": "a measured one from the Crystallography Open Database"}, "ground_state": {"method": "r²SCAN+rVV10", "program": "our DFT code", "energy_above_hull_meV_per_atom": 0, "magnetic_order": "none"}, "notes_on_the_results": {"notes": ["The remaining notes are on the crystal's structure and ground state.", "The ground state's band edges weren't searched for again with spin–orbit coupling, so its gap with that may be too wide."]}, "run_times": {"this_property": ["Our DFT code, r²SCAN+rVV10 single point with Bader charges (40 atoms, 40 k-points): 71 s on 16 vCPUs (AMD EPYC)."]}}